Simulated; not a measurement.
{"formula": "BaCo4InO7", "space_group": "P1", "property": "relaxed structure and formation energy", "method": {"name": "r²SCAN+U (U = 2.3 eV on Co)", "program": "dft", "known_error": "On oxides and halides with a U in our tests, it missed measured formation enthalpies by 0.03 eV per atom and volumes by 1% on average. Its competing phases and elements may have used one too. Put on one zero, their energies agreed within 0.13 meV per atom in nine of ten, but about one magnetic run in fifty ended in another state."}, "notes": ["A learned potential took the relaxation's first steps, and DFT finished it. No distortion of lower symmetry was looked for, except any that an order of spins or orbitals brings, so the crystal may be unstable against one.", "The hull is built from a list of measured and predicted phases of these elements, in the same method. Most of those were relaxed by a learned potential and then loosely by DFT, which in a few left the potential's cell as it was.", "The energies of the metals with a U, and of O₂, F₂ and Cl₂, each have a shift that is fitted to measured formation enthalpies.", "A label such as Ba1 counts that element's sites, in the structure's order.", "The formation energy is relative to bcc Ba, Co's fitted energy, tetragonal In and O₂'s fitted energy.", "In our tests on oxides, the gap in r²SCAN with a U missed measured ones by 0.5 eV on average, and was about as often too wide as too narrow.", "r²SCAN+U can choose the wrong magnetic order, or give one to a crystal that really has none.", "With a U, an order of the d orbitals can distort a crystal far more than it really does."], "caution": "Some of these results are doubtful; see the notes after them.", "values": {"formation_energy_eV_per_atom": -1.653, "energy_above_hull_meV_per_atom": 17, "band_gap_eV": 0.74, "gap_is_direct": false, "least_direct_gap_eV": 0.85, "density_g_per_cm3": 5.84, "volume_Å3_per_atom": 13.13, "magnetic_order": "ferrimagnetic", "kind_of_order_is_decided_in_this_method": true, "net_moment_μB_per_formula_unit": 0.0, "dimensions_of_bonding": 3, "is_polar": true, "nearest_neighbours_Å": {"Co–O": 1.84, "In–O": 2.14, "Ba–O": 2.74}, "neighbours": {"Ba1 and Ba2": "12 O at 2.74 to 3.49 Å [BaO₁₂ anticuboctahedron]", "Co1, Co2, Co3, Co5, Co6 and Co7": "4 O at 1.92 to 1.99 Å [CoO₄ tetrahedron, angles 102 to 123°]", "Co4 and Co8": "4 O at 1.84 to 1.91 Å [CoO₄ tetrahedron, angles 101 to 122°]", "In1 and In2": "6 O at 2.14 to 2.25 Å [InO₆ octahedron, angles 84 to 96°]", "O1 and O6": "2 Co at 1.93 to 1.95 Å (106 to 108° apart), 1 In at 2.15 to 2.16 Å and 1 Ba at 2.74 to 2.75 Å", "O2, O4, O7, O8, O13 and O14": "2 Co at 1.86 to 1.99 Å, 1 In at 2.14 to 2.25 Å and 2 Ba (1 at 2.77 to 2.91 and 1 at 3.34 to 3.44 Å)", "O3, O5, O9 and O12": "2 Co at 1.84 to 1.97 Å, 1 In at 2.15 to 2.24 Å and 2 Ba at 2.94 to 3.25 Å", "O10 and O11": "4 Co at 1.90 to 1.98 Å"}, "shortest_distances_of_other_pairs_Å": {"Co–Co": 2.98, "Ba–Co": 3.53, "Co–In": 3.55, "Ba–In": 3.7}, "lowest_mixture_of_other_formulas": [{"formula": "CoO", "space_group": "P6_3mc", "share_of_atoms": 0.423, "formation_energy_eV_per_atom": -1.233, "structure_is_from": "the Materials Project"}, {"formula": "Ba2CoInO5", "space_group": "Imma", "share_of_atoms": 0.346, "formation_energy_eV_per_atom": -2.271, "structure_is_from": "our own calculations"}, {"formula": "Co3O4", "space_group": "Fd-3m", "share_of_atoms": 0.135, "formation_energy_eV_per_atom": -1.309, "structure_is_from": "the Materials Project"}, {"formula": "In2O3", "space_group": "Ia-3", "share_of_atoms": 0.096, "formation_energy_eV_per_atom": -1.94, "structure_is_from": "the Materials Project"}], "energy_above_that_mixture_meV_per_atom": 17}, "structure": {"cell": {"a": 6.215, "b": 6.236, "c": 10.156, "alpha": 90.29, "beta": 90.16, "gamma": 119.88}, "sites": [["Ba", "1a", 0, 0, 0], ["Ba", "1a", 0.3281, 0.6735, 0.5052], ["Co", "1a", 0.0117, 0.498, 0.8145], ["Co", "1a", 0.3216, 0.1593, 0.3152], ["Co", "1a", 0.4831, 0.9994, 0.8149], ["Co", "1a", 0.5051, 0.5236, 0.8196], ["Co", "1a", 0.6574, 0.3375, 0.5647], ["Co", "1a", 0.6698, 0.3347, 0.0654], ["Co", "1a", 0.8175, 0.6835, 0.3151], ["Co", "1a", 0.8534, 0.1817, 0.3157], ["In", "1a", 0.3238, 0.6789, 0.1246], ["In", "1a", 0.9985, 0.9971, 0.6232], ["O", "1a", 0.0056, 0.4437, 0.0039], ["O", "1a", 0.1391, 0.8365, 0.2319], ["O", "1a", 0.154, 0.8232, 0.7419], ["O", "1a", 0.1833, 0.3711, 0.2665], ["O", "1a", 0.1983, 0.3478, 0.7405], ["O", "1a", 0.3219, 0.1103, 0.5026], ["O", "1a", 0.4469, 0.0005, 0.0033], ["O", "1a", 0.541, 0.5504, 0.0022], ["O", "1a", 0.6609, 0.8676, 0.2483], ["O", "1a", 0.664, 0.3473, 0.7592], ["O", "1a", 0.6709, 0.3354, 0.2595], ["O", "1a", 0.6879, 0.8545, 0.7612], ["O", "1a", 0.7731, 0.6719, 0.5034], ["O", "1a", 0.8685, 0.2032, 0.5024]], "relaxed_in": "r²SCAN+U (U = 2.3 eV on Co)", "before_relaxation": {"source": "a calculated one from the Materials Project", "space_group": "P6_3mc", "cell": {"a": 6.293, "c": 10.311}, "sites": [["Ba", "2b", "1/3", "2/3", 0], ["Co", "2a", 0, 0, 0.0564], ["Co", "6c", 0.1702, 0.8298, 0.3089], ["In", "2b", "1/3", "2/3", 0.6202], ["O", "2a", 0, 0, 0.2471], ["O", "6c", 0.168, 0.832, 0.4962], ["O", "6c", 0.4994, 0.5006, 0.7412]]}}, "notes_on_the_results": {"notes": ["The crystal's relaxation moved far from the starting structure.", "The crystal's relaxation began in space group P6_3mc with 26 atoms in the primitive cell, and didn't keep that symmetry.", "Through its 12 O, each Ba shares faces with 4 In, edges with 12 Co, and corners with 12 Ba. Through its 4 O, each Co shares edges with 3 Ba, and corners with 6 Co (Co–O–Co 103 to 114°) and 3 In. Through its 6 O, each In shares faces with 4 Ba, and corners with 12 Co.", "The CoO in the mixture lies 4 meV per atom below its usual form, which is in space group Fm-3m (COD 1533087).", "Another structure of this formula, one from the Materials Project in space group Cc, lies 2 meV per atom below the crystal, which counts as a tie, and has nearly the same volume.", "Its opposed Co moments are equal, as in an antiferromagnet, and it counts as ferrimagnetic only because no symmetry relates their sites.", "Occupations of the d shells' natural orbitals, out of 1 for each spin, with U = 2.3 eV on Co: Co6, majority 1.00 × 2, 0.99 × 3 and minority 0.99 × 2, 0.12 × 2, 0.10; Co5, majority 1.00 × 2, 0.99 × 3 and minority 0.99, 0.98, 0.12 × 2, 0.10; Co8, majority 1.00 × 2, 0.99 × 3 and minority 0.99, 0.35, 0.28, 0.24, 0.19; Co1, majority 1.00, 0.99 × 2, 0.98, 0.97 and minority 0.99 × 2, 0.14, 0.12, 0.10. Other sites are left out.", "The electrons with a U may settle in several states, and this is the lowest that a search found in this cell. The orbitals with a U have less symmetry than the starting structure, and the atoms were free to follow.", "The band gap runs from the top of the valence bands at the zone-boundary point k = (0.5, 0, 0) in the spin of the positive moments to the bottom of the conduction bands at a point near k = (0.33, 0.12, 0.28) in the other. At their nearest, the two edges' k-points lie 0.24 Å⁻¹ apart. The least direct gap within one spin lies at the zone-boundary point k = (0.5, 0, 0). Here k is in the reciprocal axes of the conventional cell."]}, "run_times": {"relaxation_and_ground_state": ["r²SCAN+U single point, 2 runs (26 atoms, spin-polarised): 1.7 min (48 k-points) and 2.3 min (32 k-points) on 4 vCPUs (AMD EPYC).", "r²SCAN+U single point (26 atoms, 48 k-points, spin-polarised): 3.8 min on 16 vCPUs (AMD EPYC).", "r²SCAN+U search for the lowest filling of the orbitals, 4 runs (26 atoms, spin-polarised, light settings): from 79 s (12 k-points) to 25 min (18 k-points) on 4 vCPUs (AMD EPYC), summing to 54 min.", "r²SCAN+U relaxation, 26 runs (spin-polarised): from 81 s (26 atoms, 120 k-points, 2 steps) to 4.7 min (26 atoms, 75 k-points, 16 steps) on 16 vCPUs (AMD EPYC), summing to 78 min.", "r²SCAN+U single point, 4 runs (26 atoms): from 30 s (75 k-points, light settings) to 59 s (32 k-points, spin-polarised) on 4 vCPUs (AMD EPYC), summing to 2.9 min.", "r²SCAN+U single point, 179 runs (spin-polarised): from 11 s (26 atoms, 18 k-points, light settings) to 1.9 min (52 atoms, 72 k-points) on 16 vCPUs (AMD EPYC), summing to 1.8 h.", "r²SCAN+U single point with band energies, 3 runs (26 atoms, 120 k-points, spin-polarised): from 76 s (bands at 15 k-points) to 3.3 min (bands at 241 k-points) on 16 vCPUs (AMD EPYC), summing to 6.6 min.", "Together these used 57 vCPU-hours."]}}